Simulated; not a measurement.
{"material": "PdSb₂ on Si(111)", "family": "metallic compounds on silicon and germanium", "design": {"semiconductor": "Si", "face": "(111)", "contact": "PdSb2"}, "name": "PdSb₂ on Si(111)", "semiconductor": "Si", "semiconductor_face": "(111)", "contact": "PdSb2", "contact_structure": "relaxed from COD 9012347", "contact_space_group": "Pa-3", "spin": "none, so any magnetic order is left out", "terminating_element": null, "segregated_element": null, "method": "Periodic cells of alternating semiconductor and contact, each with two interfaces and its own orientation of the contact, which takes the strain. The learned potential PET-MAD chose each cell's endings and arrangement. Our DFT code then relaxed all but the semiconductor's middle in r²SCAN (PAW, 480 eV). A barrier joins r²SCAN's Fermi level to the bulk's HSE06 band edges through the electrostatic potential in that middle, with spin–orbit coupling in the valence edge. It and the interface energy are means of the cell's two interfaces. The interface energy is against the bulk semiconductor and the strained contact, whose strain energy is the learned potential's, at the chemical potentials given, which are in the middle of any range that is left free, and against the pure element for any added atoms. That with no reservoir has each cell at the potentials that favour it least, of those that the two crystals allow. A relaxation has settled once its forces are under 0.12 eV/Å and the next step promises under 0.03 eV, or once they are under 0.35 eV/Å and two steps have gained under 0.03 eV.", "check_against_measurements": {"summary": "This method failed its comparison with measurements on such contacts. Against published barriers of 12 compound contacts on Si and Ge, half of them sputtered nitrides and most with one reading, it was 0.30 eV off (root mean square). The difference between two contacts was 0.36 eV off, which is worse than the 0.26 eV of predicting none, and had the right sign in only 7 of 18 pairs that differ by 0.2 eV or more. Three of the nitrides, including the worst miss, had an amorphous layer at the interface, which the calculation lacks, but it fails without them too. SiGe and interface energies are unchecked. So these values are this method's, and aren't known to be a real contact's.", "properties": {}}, "notes": ["with one cell, the barrier is that of the arrangement found, and another search could give a different one", "every interface is clean and at 0 K; the search lets the outer 3 to 4 Å of each crystal mix, which for a reactive metal can take up most or all of the contact, as that may be only 11 Å thick", "the search is short and can miss the lowest arrangement, and the barriers have no image lowering or band bending", "the k-mesh is shifted to leave out the zone's centre, so states at a band's very edge aren't sampled; a negative barrier means that the Fermi level lies in the band, and its size is rough", "VASP supplied the band edges' small steps from the k-mesh to the true extrema, and the spin–orbit shift"], "electron_barrier_eV": 0.71, "hole_barrier_eV": 0.41, "hse06_band_gap_eV": 1.12, "interface_energy_J_per_m2": 0.65, "interface_energy_with_no_reservoir_J_per_m2": 0.69, "values_are": "means over the cells", "cells_without_a_result": 0, "barrier_standard_error_eV": 0.14, "barrier_standard_error_is": "from the 0.14 eV by which such a contact's cells usually scatter", "chemical_potentials_against_the_elements_eV": {"Si": 0.0, "Pd": -0.52, "Sb": -0.26}, "cells": [{"contact_face": "(210)", "contact_strains_percent": [5.5, 2.1], "area_angstrom2": 102.5, "formula": "Pd21Sb40Si127", "electron_barrier_eV": 0.71, "hole_barrier_eV": 0.41, "interface_energy_J_per_m2": 0.65, "rough_electron_barriers_at_the_semiconductors_upper_and_lower_faces_from_the_field_in_its_middle_eV": [0.64, 0.78], "k_mesh": [4, 2, 1], "largest_force_eV_per_angstrom": 0.055, "relaxation_settled": true, "thickest_mixed_layer_angstrom": 0.0, "contact_atoms": 61, "contact_atoms_over_3.6_angstrom_from_the_semiconductors": 39, "structure_from_the_learned_potential": {"lattice_angstrom": [[0.0, 6.662, 0.0], [-15.386, 0.0, 0.0], [7.378, -3.411, 39.177]], "species": ["Pd", "Pd", "Sb", "Sb", "Sb", "Sb", "Pd", "Pd", "Sb", "Sb", "Sb", "Sb", "Pd", "Pd", "Si", "Si", "Si", "Si", "Si", "Si", "Si", "Si", "Si", "Si", "Si", "Si", "Si", "Si", "Si", "Si", "Si", "Si", "Si", "Si", "Si", "Si", "Si", "Si", "Si", "Si", "Si", "Si", "Si", "Si", "Si", "Si", "Si", "Si", "Si", "Si", "Si", "Si", "Si", "Si", "Si", "Si", "Si", "Si", "Si", "Si", "Si", "Si", "Si", "Si", "Si", "Si", "Si", "Si", "Si", "Si", "Si", "Si", "Si", "Si", "Si", "Si", "Si", "Si", "Si", "Si", "Si", "Si", "Si", "Si", "Si", "Si", "Si", "Si", "Si", "Si", "Si", "Si", "Si", "Si", "Si", "Si", "Si", "Si", "Si", "Si", "Si", "Si", "Si", "Si", "Si", "Si", "Si", "Si", "Si", "Si", "Si", "Si", "Si", "Si", "Si", "Si", "Si", "Si", "Si", "Si", "Si", "Si", "Si", "Si", "Si", "Si", "Si", "Si", "Si", "Si", "Si", "Si", "Si", "Si", "Si", "Si", "Si", "Si", "Si", "Si", "Si", "Pd", "Pd", "Sb", "Sb", "Sb", "Sb", "Pd", "Sb", "Sb", "Sb", "Sb", "Pd", "Pd", "Sb", "Pd", "Pd", "Sb", "Sb", "Sb", "Sb", "Sb", "Sb", "Sb", "Pd", "Pd", "Sb", "Sb", "Sb", "Sb", "Pd", "Pd", "Sb", "Sb", "Sb", "Sb", "Pd", "Pd", "Sb", "Sb", "Sb", "Sb", "Pd", "Pd", "Sb", "Sb", "Sb", "Sb"], "cartesian_positions_angstrom": [[-0.49, 2.296, -15.346], [-8.055, 5.528, -15.255], [-7.417, 3.05, -14.192], [-11.852, 3.234, -14.14], [-3.699, 4.673, -14.109], [-0.125, 4.729, -14.056], [-4.815, 2.139, -13.85], [-12.926, 5.68, -13.789], [-2.371, 1.093, -13.698], [-5.989, 6.348, -13.718], [-10.127, 6.356, -13.651], [-14.075, 1.449, -13.649], [-9.699, 2.291, -12.902], [-1.939, 5.559, -12.061], [-3.842, 2.183, -11.507], [-13.438, 5.532, -11.43], [-7.754, 2.246, -11.378], [-15.283, 2.098, -11.348], [-11.495, 2.216, -11.278], [-5.793, 5.642, -11.243], [-9.651, 5.623, -11.217], [-1.877, 3.428, -10.875], [-0.11, 6.499, -10.7], [-5.768, 3.346, -10.7], [-3.705, 6.603, -10.683], [-13.434, 3.334, -10.573], [-9.612, 3.392, -10.503], [-7.716, 0.059, -10.489], [-11.602, 6.668, -10.472], [-1.905, 3.335, -8.412], [-0.036, 6.622, -8.317], [-3.798, 6.648, -8.305], [-5.749, 3.332, -8.299], [-13.46, 3.329, -8.221], [-9.603, 3.348, -8.162], [-7.685, 0.027, -8.164], [-11.568, 0.015, -8.152], [-3.81, 4.431, -7.501], [-1.912, 1.132, -7.499], [-0.022, 4.428, -7.476], [-5.721, 1.114, -7.476], [-13.518, 1.1, -7.46], [-7.657, 4.446, -7.449], [-11.546, 4.444, -7.432], [-9.624, 1.119, -7.426], [-5.77, 1.11, -5.104], [-7.693, 4.442, -5.104], [-1.923, 1.11, -5.104], [-3.846, 4.442, -5.104], [-13.462, 1.11, -5.104], [0.0, 4.442, -5.104], [-9.616, 1.11, -5.104], [-11.539, 4.442, -5.104], [-3.846, 2.221, -4.318], [-5.77, 5.552, -4.318], [0.0, 2.221, -4.318], [-1.923, 5.552, -4.318], [-11.539, 2.221, -4.318], [-13.462, 5.552, -4.318], [-7.693, 2.221, -4.318], [-9.616, 5.552, -4.318], [-3.846, 2.221, -1.963], [-5.77, 5.552, -1.963], [0.0, 2.221, -1.963], [-1.923, 5.552, -1.963], [-11.539, 2.221, -1.963], [-13.462, 5.552, -1.963], [-7.693, 2.221, -1.963], [-9.616, 5.552, -1.963], [-1.923, 3.331, -1.178], [-3.846, 0.0, -1.178], [-13.462, 3.331, -1.178], [0.0, 6.662, -1.178], [-9.616, 3.331, -1.178], [-11.539, 6.662, -1.178], [-5.77, 3.331, -1.178], [-7.693, 6.662, -1.178], [-1.923, 3.331, 1.178], [-3.846, 6.662, 1.178], [-13.462, 3.331, 1.178], [0.0, 6.662, 1.178], [-9.616, 3.331, 1.178], [-11.539, 6.662, 1.178], [-5.77, 3.331, 1.178], [-7.693, 6.662, 1.178], [0.0, 4.442, 1.963], [-1.923, 1.11, 1.963], [-11.539, 4.442, 1.963], [-13.462, 1.11, 1.963], [-7.693, 4.442, 1.963], [-9.616, 1.11, 1.963], [-3.846, 4.442, 1.963], [-5.77, 1.11, 1.963], [0.0, 4.442, 4.318], [-1.923, 1.11, 4.318], [-11.539, 4.442, 4.318], [-13.462, 1.11, 4.318], [-7.693, 4.442, 4.318], [-9.616, 1.11, 4.318], [-3.846, 4.442, 4.318], [-5.77, 1.11, 4.318], [-13.462, 5.552, 5.104], [0.0, 2.221, 5.104], [-9.616, 5.552, 5.104], [-11.539, 2.221, 5.104], [-5.77, 5.552, 5.104], [-7.693, 2.221, 5.104], [-1.923, 5.552, 5.104], [-3.846, 2.221, 5.104], [-1.931, 5.555, 7.446], [-13.467, 5.539, 7.452], [-0.016, 2.202, 7.464], [-9.621, 5.538, 7.464], [-3.855, 2.228, 7.468], [-7.693, 2.231, 7.466], [-11.518, 2.223, 7.474], [-5.794, 5.569, 7.462], [-13.472, 3.308, 8.213], [-11.544, 6.652, 8.229], [-1.932, 3.349, 8.241], [-5.773, 3.355, 8.249], [-3.856, 6.655, 8.236], [-15.389, 6.631, 8.253], [-7.725, 0.016, 8.262], [-9.59, 3.332, 8.318], [-13.472, 3.284, 10.565], [-11.552, 6.641, 10.581], [-1.929, 3.361, 10.602], [-5.756, 3.407, 10.612], [-3.876, 6.649, 10.599], [-0.024, 6.576, 10.624], [-7.764, 0.041, 10.632], [-9.538, 3.365, 10.716], [-1.947, 1.121, 11.268], [-11.55, 4.409, 11.34], [-5.791, 1.161, 11.269], [-13.49, 1.048, 11.353], [-3.834, 4.46, 11.474], [-7.606, 4.534, 11.575], [-15.375, 4.341, 11.505], [-9.718, 1.123, 11.539], [-14.75, 3.086, 13.547], [-6.992, 5.18, 13.95], [-9.519, 5.87, 13.671], [-1.573, 1.518, 13.769], [-12.065, 3.821, 13.82], [-5.804, 0.96, 13.828], [-10.466, 1.645, 13.913], [-13.355, 0.726, 13.998], [-4.379, 4.4, 14.109], [-0.284, 5.522, 14.185], [-8.021, 2.724, 14.371], [-3.753, 2.041, 15.3], [-11.453, 5.814, 15.511], [-3.351, 6.191, 16.309], [-0.723, 5.498, 16.835], [-8.235, 2.107, 16.932], [-10.868, 1.523, 16.631], [-9.583, 4.648, 17.15], [-1.895, 3.015, 17.127], [-13.415, 4.728, 17.131], [-5.632, 2.931, 17.154], [-7.255, 6.229, 16.524], [-14.961, 1.289, 16.765], [-12.959, 2.26, 18.254], [-5.254, 5.445, 18.178], [-12.581, 6.377, 19.316], [-4.86, 1.27, 19.338], [-1.11, 6.384, 19.366], [-8.809, 1.294, 19.404], [-9.924, 5.501, 19.66], [-2.255, 2.185, 19.682], [-3.375, 4.659, 19.99], [-11.038, 3.057, 20.002], [-7.251, 4.629, 19.928], [-14.988, 3.056, 19.984], [-6.834, 2.161, 21.075], [-14.56, 5.531, 21.07], [-6.479, 6.33, 22.11], [-14.115, 1.353, 22.117], [-10.385, 6.391, 22.148], [-2.652, 1.311, 22.218], [-3.835, 5.515, 22.53], [-11.47, 2.173, 22.49], [-12.6, 4.66, 22.724], [-4.929, 3.024, 22.809], [-1.134, 4.647, 22.852], [-8.827, 2.985, 22.844]]}, "structure_relaxed_in_r2scan": {"lattice_angstrom": [[0.0, 6.662, 0.0], [-15.386, 0.0, 0.0], [7.317, -3.408, 39.209]], "species": ["Pd", "Pd", "Sb", "Sb", "Sb", "Sb", "Pd", "Pd", "Sb", "Sb", "Sb", "Sb", "Pd", "Pd", "Si", "Si", "Si", "Si", "Si", "Si", "Si", "Si", "Si", "Si", "Si", "Si", "Si", "Si", "Si", "Si", "Si", "Si", "Si", "Si", "Si", "Si", "Si", "Si", "Si", "Si", "Si", "Si", "Si", "Si", "Si", "Si", "Si", "Si", "Si", "Si", "Si", "Si", "Si", "Si", "Si", "Si", "Si", "Si", "Si", "Si", "Si", "Si", "Si", "Si", "Si", "Si", "Si", "Si", "Si", "Si", "Si", "Si", "Si", "Si", "Si", "Si", "Si", "Si", "Si", "Si", "Si", "Si", "Si", "Si", "Si", "Si", "Si", "Si", "Si", "Si", "Si", "Si", "Si", "Si", "Si", "Si", "Si", "Si", "Si", "Si", "Si", "Si", "Si", "Si", "Si", "Si", "Si", "Si", "Si", "Si", "Si", "Si", "Si", "Si", "Si", "Si", "Si", "Si", "Si", "Si", "Si", "Si", "Si", "Si", "Si", "Si", "Si", "Si", "Si", "Si", "Si", "Si", "Si", "Si", "Si", "Si", "Si", "Si", "Si", "Si", "Si", "Pd", "Pd", "Sb", "Sb", "Sb", "Sb", "Pd", "Sb", "Sb", "Sb", "Sb", "Pd", "Pd", "Sb", "Pd", "Pd", "Sb", "Sb", "Sb", "Sb", "Sb", "Sb", "Sb", "Pd", "Pd", "Sb", "Sb", "Sb", "Sb", "Pd", "Pd", "Sb", "Sb", "Sb", "Sb", "Pd", "Pd", "Sb", "Sb", "Sb", "Sb", "Pd", "Pd", "Sb", "Sb", "Sb", "Sb"], "cartesian_positions_angstrom": [[-0.483, 2.29, -15.37], [-8.052, 5.522, -15.261], [-7.406, 3.063, -14.15], [-11.856, 3.202, -14.139], [-3.752, 4.684, -14.124], [-0.125, 4.739, -14.069], [-4.819, 2.155, -13.836], [-12.923, 5.677, -13.806], [-2.37, 1.124, -13.72], [-6.007, 6.36, -13.683], [-10.118, 6.334, -13.623], [-14.1, 1.466, -13.634], [-9.693, 2.284, -12.854], [-1.946, 5.574, -12.074], [-3.869, 2.187, -11.498], [-13.435, 5.54, -11.436], [-7.749, 2.255, -11.332], [-15.283, 2.106, -11.318], [-11.505, 2.215, -11.222], [-5.788, 5.638, -11.222], [-9.645, 5.629, -11.189], [-1.892, 3.433, -10.885], [-0.108, 6.502, -10.701], [-5.774, 3.354, -10.679], [-3.706, 6.611, -10.695], [-13.434, 3.354, -10.561], [-9.617, 3.399, -10.5], [-7.707, 0.06, -10.47], [-11.606, 6.662, -10.458], [-1.901, 3.329, -8.42], [-0.036, 6.613, -8.321], [-3.804, 6.648, -8.316], [-5.754, 3.332, -8.288], [-13.458, 3.332, -8.211], [-9.606, 3.345, -8.153], [-7.69, 0.032, -8.149], [-11.572, 0.016, -8.138], [-3.807, 4.428, -7.506], [-1.913, 1.12, -7.505], [-0.024, 4.423, -7.475], [-5.725, 1.114, -7.475], [-13.522, 1.099, -7.461], [-7.66, 4.445, -7.45], [-11.547, 4.441, -7.429], [-9.628, 1.116, -7.424], [-5.77, 1.11, -5.104], [-7.693, 4.442, -5.104], [-1.923, 1.11, -5.104], [-3.846, 4.442, -5.104], [-13.462, 1.11, -5.104], [0.0, 4.442, -5.104], [-9.616, 1.11, -5.104], [-11.539, 4.442, -5.104], [-3.846, 2.221, -4.318], [-5.77, 5.552, -4.318], [0.0, 2.221, -4.318], [-1.923, 5.552, -4.318], [-11.539, 2.221, -4.318], [-13.462, 5.552, -4.318], [-7.693, 2.221, -4.318], [-9.616, 5.552, -4.318], [-3.846, 2.221, -1.963], [-5.77, 5.552, -1.963], [0.0, 2.221, -1.963], [-1.923, 5.552, -1.963], [-11.539, 2.221, -1.963], [-13.462, 5.552, -1.963], [-7.693, 2.221, -1.963], [-9.616, 5.552, -1.963], [-1.923, 3.331, -1.178], [-3.846, 0.0, -1.178], [-13.462, 3.331, -1.178], [0.0, 6.662, -1.178], [-9.616, 3.331, -1.178], [-11.539, 6.662, -1.178], [-5.77, 3.331, -1.178], [-7.693, 6.662, -1.178], [-1.923, 3.331, 1.178], [-3.846, 6.662, 1.178], [-13.462, 3.331, 1.178], [0.0, 6.662, 1.178], [-9.616, 3.331, 1.178], [-11.539, 6.662, 1.178], [-5.77, 3.331, 1.178], [-7.693, 6.662, 1.178], [0.0, 4.442, 1.963], [-1.923, 1.11, 1.963], [-11.539, 4.442, 1.963], [-13.462, 1.11, 1.963], [-7.693, 4.442, 1.963], [-9.616, 1.11, 1.963], [-3.846, 4.442, 1.963], [-5.77, 1.11, 1.963], [0.0, 4.442, 4.318], [-1.923, 1.11, 4.318], [-11.539, 4.442, 4.318], [-13.462, 1.11, 4.318], [-7.693, 4.442, 4.318], [-9.616, 1.11, 4.318], [-3.846, 4.442, 4.318], [-5.77, 1.11, 4.318], [-13.462, 5.552, 5.104], [0.0, 2.221, 5.104], [-9.616, 5.552, 5.104], [-11.539, 2.221, 5.104], [-5.77, 5.552, 5.104], [-7.693, 2.221, 5.104], [-1.923, 5.552, 5.104], [-3.846, 2.221, 5.104], [-1.924, 5.559, 7.443], [-13.463, 5.542, 7.453], [-0.012, 2.207, 7.462], [-9.613, 5.543, 7.464], [-3.849, 2.231, 7.468], [-7.689, 2.238, 7.466], [-11.513, 2.226, 7.474], [-5.788, 5.572, 7.462], [-13.47, 3.308, 8.209], [-11.539, 6.652, 8.221], [-1.927, 3.354, 8.231], [-5.766, 3.356, 8.246], [-3.846, 6.654, 8.228], [-15.384, 6.636, 8.245], [-7.716, 0.022, 8.256], [-9.586, 3.337, 8.311], [-13.457, 3.305, 10.561], [-11.54, 6.655, 10.569], [-1.916, 3.37, 10.588], [-5.748, 3.413, 10.61], [-3.864, 6.65, 10.586], [-0.013, 6.585, 10.614], [-7.76, 0.046, 10.622], [-9.526, 3.375, 10.704], [-1.936, 1.128, 11.248], [-11.531, 4.419, 11.334], [-5.78, 1.158, 11.244], [-13.48, 1.057, 11.323], [-3.822, 4.456, 11.468], [-7.592, 4.546, 11.556], [-15.366, 4.351, 11.487], [-9.705, 1.142, 11.507], [-14.761, 3.122, 13.562], [-6.996, 5.173, 13.962], [-9.507, 5.881, 13.628], [-1.579, 1.556, 13.739], [-12.062, 3.803, 13.809], [-5.785, 0.945, 13.804], [-10.413, 1.66, 13.921], [-13.38, 0.727, 13.962], [-4.381, 4.381, 14.096], [-0.34, 5.55, 14.174], [-8.005, 2.681, 14.38], [-3.75, 1.998, 15.309], [-11.432, 5.822, 15.482], [-3.36, 6.146, 16.316], [-0.72, 5.472, 16.838], [-8.266, 2.111, 16.936], [-10.892, 1.546, 16.598], [-9.563, 4.705, 17.146], [-1.846, 2.967, 17.122], [-13.405, 4.704, 17.101], [-5.626, 2.907, 17.161], [-7.23, 6.242, 16.545], [-14.917, 1.238, 16.768], [-12.962, 2.231, 18.268], [-5.245, 5.429, 18.19], [-12.609, 6.328, 19.334], [-4.846, 1.271, 19.353], [-1.129, 6.352, 19.378], [-8.793, 1.291, 19.422], [-9.932, 5.493, 19.657], [-2.238, 2.167, 19.678], [-3.382, 4.645, 20.002], [-11.026, 3.02, 20.005], [-7.239, 4.659, 19.955], [-14.981, 3.036, 19.999], [-6.849, 2.169, 21.081], [-14.583, 5.522, 21.081], [-6.52, 6.345, 22.147], [-14.148, 1.338, 22.135], [-10.407, 6.362, 22.124], [-2.696, 1.35, 22.23], [-3.832, 5.52, 22.56], [-11.51, 2.134, 22.475], [-12.602, 4.648, 22.766], [-4.972, 3.031, 22.825], [-1.126, 4.676, 22.898], [-8.887, 2.958, 22.852]]}}], "run_times": ["structure search with the learned potential PET-MAD, 3 runs (177 to 188 atoms): 831 to 1,029 s each on 16 vCPUs (AMD EPYC).", "r²SCAN relaxation in our DFT code (188 atoms): 181 s on 16 vCPUs (AMD EPYC).", "r²SCAN single point in our DFT code (188 atoms): 676 s on 16 vCPUs (AMD EPYC)."]}